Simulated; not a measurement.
{"formula": "In2GeSe4", "space_group": "C2/m", "property": "Seebeck coefficient against doping and temperature", "of": {"carriers": "electrons"}, "method": {"name": "Boltzmann equation at a constant relaxation time, on HSE06's bands with spin–orbit coupling, as our own script fitted them to its levels and r²SCAN's", "program": "The DFT code and BoltzTraP2 26.3.1", "known_error": "In our tests on 16 doped crystals with gaps under 1 eV in r²SCAN, it missed 66 measured coefficients by 20 μV/K in the median, and nine in ten by under 70."}, "notes": ["BoltzTraP2 interpolated the bands from 592 k-points that symmetry leaves distinct, and misses further points near the edges by about 1 meV.", "The undoped values hang on the gap, and the coefficient above all on the assumption that electrons and holes have the same relaxation time. At 300 K they hold only for a perfect crystal, since a real one's defects can outnumber so few carriers. At 300 K the coefficient can be tens of μV/K off, since the sums count no state over 18 kT from the Fermi level.", "Each mass is that of one parabolic band with as many electrons and the same conductivity or Seebeck coefficient. Those are of the electrons alone, and count the undoped crystal's own among them.", "The values without an axis are for grains of all orientations side by side. In so low a symmetry the axes are the conductivity's principal ones, which are found anew at each doping and temperature.", "While one sign of carrier conducts, the coefficient depends on how the relaxation time changes with energy, and not on its length. The second set of values has scattering in proportion to the density of states, which in doped crystals missed measurements by more, nearly always falling short, and sometimes had the wrong sign.", "The highest power factor is sought among the dopings of 10¹⁷ to 10²¹ per cm³ that give the coefficient the carriers' own sign, and leave the Fermi level within 0.5 eV of the gap.", "Doping only moves the Fermi level in the static crystal's bands, which is crude at 10²¹ per cm³. Phonon drag and polarons are left out, and whether the crystal can be so doped or so heated isn't calculated."], "caution": "The crystal's structure or ground state is in some doubt; see the notes after the results.", "structure": {"cell": {"a": 14.169, "b": 3.993, "c": 6.787, "beta": 114.85}, "sites": [["In", "4i", 0.27, 0, 0.2872], ["Ge", "2a", 0, 0, 0], ["Se", "4i", 0.1206, 0, 0.4467], ["Se", "4i", 0.3637, 0, 0.0131]], "relaxed_in": "r²SCAN+rVV10", "starting_structure": "a calculated one from the Alexandria database"}, "values": {"net_doping_per_cm3": [1e+18, 1e+19, 1e+20, 1e+21], "seebeck_coefficient_microvolt_per_K": {"300 K": [-437, -250, -106, -28], "600 K": [-488, -356, -178, -54], "900 K": [-111, -340, -226, -78]}, "seebeck_coefficient_with_scattering_by_density_of_states_microvolt_per_K": {"300 K": [-339, -157, -59, -13], "600 K": [-428, -272, -116, -28], "900 K": [-181, -294, -162, -43]}, "seebeck_coefficient_by_axis_microvolt_per_K": {"best conducting": {"300 K": [-423, -237, -97, -30], "600 K": [-472, -342, -166, -57], "900 K": [-83, -321, -213, -81]}, "second": {"300 K": [-458, -270, -116, -22], "600 K": [-476, -371, -188, -46], "900 K": [-32, -326, -235, -71]}, "third": {"300 K": [-443, -256, -110, -32], "600 K": [-536, -365, -186, -60], "900 K": [-340, -396, -238, -85]}}, "conductivity_over_relaxation_time_1e18_per_ohm_m_s": {"300 K": [0.12, 1.2, 9.7, 68], "600 K": [0.11, 0.97, 9.0, 67], "900 K": [0.52, 1.0, 8.3, 65]}, "conductivity_over_relaxation_time_by_axis_1e18_per_ohm_m_s": {"best conducting": {"300 K": [0.18, 1.7, 13, 75], "600 K": [0.15, 1.3, 12, 74], "900 K": [0.69, 1.3, 10, 72]}, "second": {"300 K": [0.096, 0.96, 9.3, 75], "600 K": [0.1, 0.91, 8.9, 73], "900 K": [0.59, 1.0, 8.5, 70]}, "third": {"300 K": [0.079, 0.76, 6.7, 56], "600 K": [0.073, 0.68, 6.4, 55], "900 K": [0.29, 0.71, 6.1, 54]}}, "undoped_seebeck_coefficient_microvolt_per_K": {"300 K": -159, "600 K": -65, "900 K": -47}, "undoped_seebeck_coefficient_with_scattering_by_density_of_states_microvolt_per_K": {"300 K": -503, "600 K": -197, "900 K": -137}, "undoped_seebeck_coefficient_by_axis_microvolt_per_K": {"best conducting": {"300 K": -201, "600 K": -48, "900 K": -19}, "second": {"300 K": 151, "600 K": 59, "900 K": 36}, "third": {"300 K": -728, "600 K": -404, "900 K": -305}}, "undoped_conductivity_over_relaxation_time_1e18_per_ohm_m_s": {"300 K": 6.7e-05, "600 K": 0.045, "900 K": 0.51}, "undoped_conductivity_over_relaxation_time_by_axis_1e18_per_ohm_m_s": {"best conducting": {"300 K": 0.0001, "600 K": 0.063, "900 K": 0.68}, "second": {"300 K": 7e-05, "600 K": 0.051, "900 K": 0.59}, "third": {"300 K": 3.1e-05, "600 K": 0.022, "900 K": 0.26}}, "undoped_carriers_of_each_sign_per_cm3": {"300 K": 330000000000000.0, "600 K": 2.6e+17, "900 K": 3.3e+18}, "fermi_level_above_the_conduction_band_bottom_eV": {"300 K": [-0.06, 0.01, 0.1, 0.37], "600 K": [-0.19, -0.07, 0.07, 0.37], "900 K": [-0.25, -0.16, 0.03, 0.35]}, "conductivity_mass_in_electron_masses": {"300 K": [0.24, 0.24, 0.29, 0.41], "600 K": [0.29, 0.29, 0.31, 0.42], "900 K": [0.32, 0.32, 0.34, 0.43]}, "seebeck_mass_in_electron_masses": {"300 K": [0.64, 0.68, 0.83, 0.93], "600 K": [0.79, 0.8, 0.85, 0.91], "900 K": [0.85, 0.85, 0.87, 0.91]}, "highest_power_factor_over_relaxation_time_1e10_W_per_m_K2_s": {"300 K": 11, "600 K": 30, "900 K": 51}, "doping_at_that_power_factor_per_cm3": {"300 K": 8e+19, "600 K": 2e+20, "900 K": 3e+20}, "seebeck_coefficient_at_that_power_factor_microvolt_per_K": {"300 K": -120, "600 K": -137, "900 K": -147}, "gap_of_these_bands_eV": 0.56}, "ground_state": {"method": "r²SCAN+rVV10", "program": "dft", "energy_above_hull_meV_per_atom": 64, "magnetic_order": "none"}, "notes_on_the_results": {"notes": ["The bands are r²SCAN's, corrected by a fit to HSE06's own levels at 43 k-points. Near the edges the fit misses a point that is left out of it by about 4 meV, on average.", "The bands have a gap of 0.56 eV, against a gap of 0.29 eV in r²SCAN with spin–orbit coupling.", "Within 0.3 eV of their bottom, the conduction bands have minima at the zone-boundary point k = (0.5, 0.5, −0.5) (2 valleys) and at a point near k = (0.29, 0, −0.02) (2 valleys, 0.04 eV higher). Here k is in the reciprocal axes of the conventional cell. Valleys with a barrier of under 15 meV between them count as one.", "The undoped crystal's own electrons and holes change the coefficient by 10 μV/K or more up to 10¹⁸ per cm³ at 600 K and up to 10¹⁹ at 900 K, and the second set's often at heavier doping and lower temperature too. Those values hang on the gap, and on giving electrons and holes the same relaxation time.", "The remaining notes are on the crystal's structure and ground state.", "In r²SCAN+rVV10, a gap as narrow as this crystal's is often half the real one, or less."]}, "run_times": {"this_property": ["r²SCAN single point, 2 runs (7 atoms): 5 s (60 k-points) and 7 s (240 k-points) on 4 vCPUs (AMD EPYC).", "r²SCAN single point with band energies, 4 runs (7 atoms, 135 k-points): from 10 s (bands at 79 k-points) to 28 s (bands at 204 k-points) on 4 vCPUs, summing to 66 s.", "r²SCAN+SOC single point with band energies, 8 runs (7 atoms, 120 k-points): from 10 s (bands at 13 k-points) to 26 s (bands at 130 k-points) on 16 vCPUs (AMD EPYC), summing to 2.5 min.", "Gaussian-process model of a hybrid's correction to the bands, 3 runs: 1 s each on 4 vCPUs (Intel Xeon), summing to 3 s.", "HSE06+SOC single point with band energies, 2 runs (7 atoms, 36 k-points, light settings): 71 s (bands at 12 k-points) and 81 s (bands at 18 k-points) on 16 vCPUs (AMD EPYC).", "BoltzTraP2, band interpolation and Boltzmann transport (7 atoms, 4 bands, 592 irreducible k-points): 5 s on 4 vCPUs (Intel Xeon).", "BoltzTraP2, band interpolation and search for valleys (7 atoms, 4 bands, 592 irreducible k-points): 4 s on 4 vCPUs (Intel Xeon).", "Together these used 87 vCPU-minutes."]}}